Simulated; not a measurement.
{"formula": "Cu2MgSnTe4", "space_group": "I-42m", "property": "Seebeck coefficient against doping and temperature", "of": {"carriers": "holes"}, "method": {"name": "Boltzmann equation at a constant relaxation time, on r²SCAN's bands with spin–orbit coupling and without rVV10", "program": "The DFT code and BoltzTraP2 26.3.1", "known_error": "In our tests on 18 doped crystals with gaps under 1 eV in r²SCAN, it missed 76 measured coefficients by 24 μV/K in the median, and nine in ten by under 100."}, "notes": ["BoltzTraP2 interpolated the bands from 159 k-points that symmetry leaves distinct, and misses further points near the edges by about 1 meV.", "The undoped values hang on the gap, and the coefficient above all on the assumption that electrons and holes have the same relaxation time. At 300 K they hold only for a perfect crystal, since a real one's defects can outnumber so few carriers.", "Each mass is that of one parabolic band with as many holes and the same conductivity or Seebeck coefficient. Those are of the holes alone, and count the undoped crystal's own among them.", "The values without an axis are for grains of all orientations side by side.", "While one sign of carrier conducts, the coefficient depends on how the relaxation time changes with energy, and not on its length. The second set of values has scattering in proportion to the density of states, which in doped crystals missed measurements by more, nearly always falling short, and sometimes had the wrong sign.", "Doping only moves the Fermi level in the static crystal's bands, which is crude at 10²¹ per cm³. Phonon drag and polarons are left out, and whether the crystal can be so doped or so heated isn't calculated.", "The remaining notes are on the crystal's structure and ground state.", "The ground state's two gaps alone don't show whether spin–orbit coupling has inverted the bands.", "r²SCAN+rVV10 puts Cu's and Ag's filled d levels too high, so such a compound's gap is typically 0.6 to 1.1 eV too narrow, and can close.", "With spin–orbit coupling a gap in r²SCAN+rVV10 is usually too narrow, unless the bands are inverted, so it needn't be nearer the real one than the gap without."], "caution": "Some of these results are doubtful; see the notes after them.", "structure": {"cell": {"a": 6.197, "c": 12.299}, "sites": [["Cu", "4d", 0, 0.5, 0.25], ["Mg", "2a", 0, 0, 0], ["Sn", "2b", 0, 0, 0.5], ["Te", "8i", 0.2497, 0.2497, 0.1405]], "relaxed_in": "r²SCAN+rVV10", "starting_structure": "a calculated one from the Open Quantum Materials Database"}, "values": {"net_doping_per_cm3": [1e+18, 1e+19, 1e+20, 1e+21], "seebeck_coefficient_microvolt_per_K": {"300 K": [443, 259, 99, 35], "600 K": [-14, 269, 175, 71], "900 K": [-18, 68, 218, 105]}, "seebeck_coefficient_with_scattering_by_density_of_states_microvolt_per_K": {"300 K": [364, 203, 57, 6], "600 K": [-116, 150, 110, 14], "900 K": [-72, -22, 128, 27]}, "seebeck_coefficient_by_axis_microvolt_per_K": {"a": {"300 K": [442, 258, 100, 36], "600 K": [-43, 260, 176, 74], "900 K": [-52, 38, 218, 110]}, "c": {"300 K": [444, 259, 99, 32], "600 K": [50, 286, 173, 65], "900 K": [66, 140, 218, 94]}}, "conductivity_over_relaxation_time_1e18_per_ohm_m_s": {"300 K": [0.056, 0.55, 5.1, 37], "600 K": [0.35, 0.59, 4.8, 36], "900 K": [1.5, 1.5, 4.5, 35]}, "conductivity_over_relaxation_time_by_axis_1e18_per_ohm_m_s": {"a": {"300 K": [0.055, 0.54, 5.0, 37], "600 K": [0.36, 0.58, 4.7, 36], "900 K": [1.6, 1.6, 4.5, 35]}, "c": {"300 K": [0.059, 0.58, 5.4, 37], "600 K": [0.32, 0.61, 5.0, 36], "900 K": [1.3, 1.4, 4.6, 34]}}, "undoped_seebeck_coefficient_microvolt_per_K": {"300 K": -177, "600 K": -78, "900 K": -28}, "undoped_seebeck_coefficient_with_scattering_by_density_of_states_microvolt_per_K": {"300 K": -344, "600 K": -150, "900 K": -77}, "undoped_seebeck_coefficient_by_axis_microvolt_per_K": {"a": {"300 K": -199, "600 K": -106, "900 K": -62}, "c": {"300 K": -131, "600 K": -13, "900 K": 57}}, "undoped_conductivity_over_relaxation_time_1e18_per_ohm_m_s": {"300 K": 0.0099, "600 K": 0.35, "900 K": 1.5}, "undoped_conductivity_over_relaxation_time_by_axis_1e18_per_ohm_m_s": {"a": {"300 K": 0.01, "600 K": 0.37, "900 K": 1.6}, "c": {"300 K": 0.0095, "600 K": 0.32, "900 K": 1.3}}, "undoped_carriers_of_each_sign_per_cm3": {"300 K": 5.9e+16, "600 K": 2.7e+18, "900 K": 1.4e+19}, "fermi_level_below_the_valence_band_top_eV": {"300 K": [-0.07, 0.0, 0.1, 0.36], "600 K": [-0.14, -0.07, 0.07, 0.35], "900 K": [-0.14, -0.12, 0.02, 0.32]}, "conductivity_mass_in_electron_masses": {"300 K": [0.51, 0.51, 0.55, 0.76], "600 K": [0.56, 0.56, 0.59, 0.78], "900 K": [0.62, 0.62, 0.64, 0.81]}, "seebeck_mass_in_electron_masses": {"300 K": [0.72, 0.73, 0.77, 1.2], "600 K": [0.79, 0.79, 0.84, 1.2], "900 K": [0.9, 0.9, 0.94, 1.3]}, "highest_power_factor_over_relaxation_time_1e10_W_per_m_K2_s": {"300 K": 5.2, "600 K": 18, "900 K": 38}, "doping_at_that_power_factor_per_cm3": {"300 K": 6e+19, "600 K": 1e+21, "900 K": 1e+21}, "seebeck_coefficient_at_that_power_factor_microvolt_per_K": {"300 K": 130, "600 K": 71, "900 K": 105}, "with_a_coefficient_of_at_least_100_microvolt_per_K": {"highest_power_factor_over_relaxation_time_1e10_W_per_m_K2_s": {"600 K": 17}, "doping_at_that_power_factor_per_cm3": {"600 K": 4e+20}, "seebeck_coefficient_at_that_power_factor_microvolt_per_K": {"600 K": 100}}, "gap_of_these_bands_eV": 0.26}, "ground_state": {"method": "r²SCAN+rVV10", "program": "dft", "energy_above_hull_meV_per_atom": 28, "magnetic_order": "none"}, "notes_on_the_results": {"notes": ["The undoped crystal's own electrons and holes change the coefficient by 10 μV/K or more up to 10¹⁹ per cm³ at 600 K and up to 10²⁰ at 900 K, and the second set's often at heavier doping and lower temperature too. Those values, of which some even have their sign reversed, hang on the gap, and on giving electrons and holes the same relaxation time. r²SCAN usually makes a gap too narrow. HSE06 gives these bands a gap of 0.75 eV.", "The bands have a gap of 0.26 eV, against a gap of 0.41 eV without spin–orbit coupling.", "Within 0.3 eV of their top, the valence bands have maxima at Γ (one valley, shared by 2 bands).", "The highest power factor is sought among the dopings of 10¹⁷ to 10²¹ per cm³ that give the coefficient the carriers' own sign, and leave the Fermi level within 0.5 eV of the gap. At 600 and 900 K it is still rising at one of those limits. At 600 K its coefficient is under 100 μV/K in size, so the carriers' own conduction of heat would leave a poor thermoelectric."]}, "run_times": {"this_property": ["r²SCAN single point, 2 runs (8 atoms): 11 s (144 k-points) and 16 s (36 k-points) on 4 vCPUs (AMD EPYC).", "r²SCAN single point with band energies, 2 runs (8 atoms, 5×5×5 k-mesh): 14 s (bands at 7 k-points) and 23 s (bands at 61 k-points) on 4 vCPUs (AMD EPYC).", "r²SCAN+SOC single point with band energies, 4 runs (8 atoms, 75 k-points): from 16 s (bands at 22 k-points) to 47 s (bands at 83 k-points) on 16 vCPUs (AMD EPYC), summing to 1.9 min.", "BoltzTraP2, band interpolation and Boltzmann transport (8 atoms, 10 bands, 159 irreducible k-points): 10 s on 4 vCPUs (AMD EPYC).", "BoltzTraP2, band interpolation and search for valleys (8 atoms, 10 bands, 159 irreducible k-points): 8 s on 4 vCPUs (AMD EPYC).", "Together these used 36 vCPU-minutes."]}}